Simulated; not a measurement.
{"formula": "TiN", "space_group": "Fm-3m", "property": "electron–phonon coupling and superconductivity", "method": {"name": "Harmonic phonons and their coupling to the electrons by linear response in r²SCAN, without spin–orbit coupling, and then the isotropic Eliashberg equations, with an assumed μ* of 0.13, the conventional value (arXiv:cond-mat/9604124), which we take at the phonons' root mean square energy", "program": "dft", "known_error": "In our tests on 39 superconductors it gave 0.3 to 5.5 times the measured transition temperature, and typically 1.3 times, on 20 its λ was typically 1.5 times the value inferred from experiment, and a few metals that hardly superconduct, or don't, got transitions of up to 12 K."}, "notes": ["The mesh of phonons stands for a supercell 15 Å wide. The electrons' smearing of 0.4 eV, with which the phonons were calculated, can hide a weak charge-density wave.", "Our own script gets the gap at 0 K, which is Δ and not 2Δ, from the isotropic transition by Mitrović's fit, the coherence length from that gap, and the penetration depth from λ and the plasma energy, as means over directions for a crystal without defects."], "caution": "Some of these results are doubtful; see the notes after them.", "structure": {"cell": {"a": 4.232}, "sites": [["Ti", "4a", 0, 0, 0], ["N", "4b", 0.5, 0.5, 0.5]], "relaxed_in": "r²SCAN", "starting_structure": "a measured one from the Crystallography Open Database"}, "values": {"electron_phonon_coupling_lambda": 0.75, "lambda_by_the_element_that_moves": {"Ti": 0.57, "N": 0.18}, "three_lowest_branches_share_of_lambda_percent": 77, "most_strongly_coupled_share_of_the_zone_that_gives_half_of_lambda_percent": 31, "superconducting_temperature_K": 12, "superconducting_temperature_at_other_mu_star_K": {"0.10": 15, "0.16": 8.5}, "superconducting_temperature_anisotropic_K": 12, "superconducting_temperature_by_mcmillans_formula_K": 12, "superconducting_temperature_by_allen_and_dynes_formula_K": 13, "superconducting_gap_meV": 1.8, "gap_spread_percent": 36, "london_penetration_depth_nm": 33, "coherence_length_nm": 49, "sommerfeld_coefficient_with_phonon_enhancement_mJ_per_K2_per_mol_of_formula_units": 3.4, "states_of_both_spins_at_fermi_level_per_eV_per_atom": 0.41, "plasma_energy_eV": 7.9, "root_mean_square_fermi_speed_1e6_m_per_s": 0.74, "coupling_weighted_logarithmic_mean_phonon_energy_meV": 34, "coupling_weighted_root_mean_square_phonon_energy_meV": 41, "lambda_times_mean_square_phonon_energy_meV2": 1300, "phonon_energy_below_which_half_of_lambda_lies_meV": 29, "highest_phonon_energy_meV": 74}, "measured": ["The measured resistivity is 13 μΩ cm, at 298 K, on a thick epitaxial film (Chawla et al., Journal of Applied Physics, 2013).", "A measured resistivity includes scattering by defects, and in a magnet by spins.", "Measured: Sommerfeld coefficient 1.25 mJ/(K²·mol of atoms) (low-temperature specific heat).", "Measured: Sommerfeld coefficient 1.65 mJ/(K²·mol of atoms) (B1, low-temperature specific heat).", "Measured: plasma energy 7 eV.", "Measured: superconducting temperature 5.6 K (rock-salt (B1)).", "Measured: superconducting temperature 5.5 K (NaCl type, 4% vacancies).", "Measured: superconducting temperature 5.49 K."], "ground_state": {"method": "r²SCAN", "program": "dft", "energy_above_hull_meV_per_atom": 0, "magnetic_order": "none"}, "notes_on_the_results": {"notes": ["The anisotropic transition temperature is from equations that let the gap vary over the Fermi surface, and follow the density of states away from the Fermi level. At a quarter of that temperature, the middle 90% of the states at the Fermi level have gaps of 1.50 to 2.16 meV, a spread of 36% of their mean.", "With an eighth of the points on the mesh for the Fermi surface, λ comes out 1% lower, and the transition 0.4 K lower. The full mesh's density of states is within 3% of the converged one. The phonons' own mesh wasn't refined. The phonons were calculated directly at none of the wavevectors that would double the primitive cell, so an instability there could be missed."]}, "run_times": {"this_property": ["r²SCAN single point (2 atoms, 8×8×8 k-mesh): 1 s on 4 vCPUs (AMD EPYC).", "r²SCAN relaxation, 2 runs (2 atoms, 3 steps): 3 s (17×17×17 k-mesh) and 8 s (22×22×22 k-mesh) on 4 vCPUs.", "r²SCAN DFPT electron–phonon coupling with its ground state, Boltzmann resistivity and Eliashberg equations (2 atoms, 15×15×15 k-mesh, 5×5×5 q-mesh, 40×40×40 fine k- and q-mesh): 9.6 min on 16 vCPUs (AMD EPYC).", "Together these used 2.6 vCPU-hours."]}}